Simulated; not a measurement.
{"formula": "Ag2PdF5", "space_group": "C2/c", "property": "orbital make-up of the electronic states", "method": {"name": "r²SCAN, with Löwdin's projections of the states", "program": "our DFT code", "known_error": "In our tests on 61 crystals, our DFT code and VASP agreed within 0.05 eV on a centre and 1 point on a share nine times in ten, but another choice of orbitals often changes a share by 10 to 60% of itself, and typically moves a centre by 0.1 eV, or by 0.3 for an early metal's d and 0.7 for a metal's p."}, "notes": ["Our DFT code projects the states on free atoms' orbitals, made orthogonal by Löwdin's method, and our own script averages over energy, so counts and shares are approximate.", "A shell's centre is the mean energy of the middle 80% of its filled states, over all its element's atoms, and its marks are the means around their 10% and 90% points. Its count includes its share of the bonds, so a formally empty shell has one too.", "What a shell has below the lowest energy that is counted, as in the 2s bands of N, O and F, is left out, so its count can be short.", "Energies are from the valence-band top, and states are counted down to −12 eV. A shell may have gaps between its marks, so its centre is a mean and needn't be a level. Weight in a distant band can pull a mark far out, and the centre too.", "The shares of the highest filled and the lowest empty state are means over any states that are degenerate with them. Those within 0.3 eV can differ, since a flatter band nearby can outweigh that state.", "The rest of the states lies in shells that aren't named, such as most elements' outer s, or in no orbital, as between the atoms. Most metals' empty p shells aren't projected on, so their neighbours' counts and shares take in part of that weight.", "The remaining notes are on the crystal's structure and ground state.", "r²SCAN can choose the wrong magnetic order, or give one to a crystal that really has none."], "caution": "The crystal's structure or ground state is in some doubt; see the notes after the results.", "values": {"filled_shells": {"Ag 4d": {"electrons_per_atom": 9.9, "centre_eV": -1.25, "lower_mark_eV": -2.8, "upper_mark_eV": -0.6}, "Pd 4d": {"electrons_per_atom": 7.9, "centre_eV": -3.11, "lower_mark_eV": -6.4, "upper_mark_eV": -0.8}, "F 2p": {"electrons_per_atom": 5.6, "centre_eV": -4.4, "lower_mark_eV": -6.1, "upper_mark_eV": -1.9}}, "shares_within_0.3_eV_of_the_valence_band_top_percent": {"Pd 4d": 38, "F 2p": 33, "Ag 4d": 25, "the rest": 4}, "shares_within_0.3_eV_of_the_conduction_band_bottom_percent": {"Pd 4d": 54, "F 2p": 37, "Ag 4d": 3, "the rest": 5}, "shares_of_the_highest_filled_state_percent": {"Pd 4d": 50, "F 2p": 39, "Ag 4d": 7, "the rest": 4}, "shares_of_the_lowest_empty_state_percent": {"Pd 4d": 52, "F 2p": 37, "Ag 4d": 5, "the rest": 7}}, "structure": {"cell": {"a": 10.949, "b": 5.51, "c": 8.239, "beta": 112.91}, "sites": [["Ag", "8f", 0.1464, 0.4764, 0.3236], ["Pd", "4a", 0, 0, 0], ["F", "4e", 0, 0.1034, 0.25], ["F", "8f", 0.1353, 0.2506, 0.041], ["F", "8f", 0.1431, 0.2419, 0.5992]], "relaxed_in": "r²SCAN", "starting_structure": "a calculated one from the Alexandria database"}, "ground_state": {"method": "r²SCAN", "program": "our DFT code", "energy_above_hull_meV_per_atom": 0, "magnetic_order": "antiferromagnetic"}, "notes_on_the_results": {"notes": ["The remaining notes are on the crystal's structure and ground state.", "Without a U, the gap in r²SCAN of a compound with moments on an open d shell can be several times too narrow."]}, "run_times": {"this_property": ["Our DFT code, r²SCAN single point with density of states (16 atoms, 100 k-points, 1,152-point k-mesh for the density of states, spin-polarised): 1.9 min on 16 vCPUs (AMD EPYC)."]}}